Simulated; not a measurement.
{"formula": "Ni6GaTe2", "space_group": "I4mm", "property": "plasma frequency and Fermi velocity", "method": {"name": "r²SCAN", "program": "The DFT code and BoltzTraP2 26.3.1", "known_error": "In our tests on 28 metals, its plasma frequencies missed the measured ones by 13% in the median and were mostly too high, most of all in the magnets Fe and FeSn, at 1.7 and 2.6 times the measured."}, "notes": ["BoltzTraP2 interpolated the bands from 975 irreducible k-points. The sums over the Fermi surface are at 300 K, without spin–orbit coupling. The plasma frequency is Drude's, unscreened. All electrons are taken to have one mean free path λ, which isn't calculated. Correlations that make electrons heavier are left out."], "values": {"plasma_frequency_eV": 2.76, "rms_fermi_velocity_1e5_m_per_s": 2.9, "resistivity_times_mean_free_path_1e-16_ohm_m2": 19.7, "lowest_plasma_frequency_eV": 1.67, "highest_plasma_frequency_eV": 3.17, "resistivity_times_mean_free_path_along_best_axis_1e-16_ohm_m2": 15.1, "resistivity_times_mean_free_path_along_worst_axis_1e-16_ohm_m2": 50.8}, "structure": {"cell": {"a": 3.729, "c": 18.628}, "sites": [["Ni", "2a", 0, 0, 0], ["Ni", "2a", 0, 0, 0.3094], ["Ni", "4b", 0, 0.5, 0.0874], ["Ni", "4b", 0, 0.5, 0.4122], ["Ga", "2a", 0, 0, 0.4995], ["Te", "2a", 0, 0, 0.1743], ["Te", "2a", 0, 0, 0.8182]], "relaxed_in": "r²SCAN", "starting_structure": "a calculated one, made by putting other elements into a structure from the Materials Project or the Crystallography Open Database and relaxing it with the learned potential PET-OMat"}, "ground_state": {"method": "r²SCAN", "program": "dft", "energy_above_hull_meV_per_atom": 52, "magnetic_order": "none"}, "notes_on_the_results": {"notes": ["The plasma frequency is 3.17 eV in the ab plane and 1.67 along c, with a root mean square of 2.76. On their own k-mesh, these sums have 0.50 states per eV and atom at the Fermi level.", "The resistivity times λ is 15.1 × 10⁻¹⁶ Ω m² in the ab plane and 50.8 along c, with a harmonic mean of 19.7."]}, "run_times": {"this_property": ["r²SCAN single point with band energies (9 atoms, 512 k-points, bands at 72 k-points): 27 s on 4 vCPUs (AMD EPYC).", "r²SCAN single point with band energies, 6 runs (9 atoms, 512 k-points): from 17 s (bands at 157 k-points) to 62 s (bands at 975 k-points) on 16 vCPUs (AMD EPYC), summing to 3.0 min.", "BoltzTraP2, band interpolation and Boltzmann transport, 4 runs (9 atoms, 8 bands): from 4 s (72 irreducible k-points) to 9 s (975 irreducible k-points) on 4 vCPUs (Intel Xeon), summing to 22 s.", "Together these used 51 vCPU-minutes."]}}